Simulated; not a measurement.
{"material": "amorphous SiO₂/largely crystalline HfO₂ with an oxide layer of 75% Ca and 25% Mg", "family": "dipole layers between amorphous silica and largely crystalline hafnia", "design": {"dopant": "Ca", "codopant": "Mg", "share": 25}, "added_cations_1e14_per_cm2": {"Ca": 5.44, "Mg": 1.81}, "method": "Learned potentials made this structure. NEP89 quenched the two films, and PET-MAD relaxed them, and then, with every mass set to 25 u, melted the middle of the stack at 5000 K, held it at 3200 K for 4.5 ps, cooled it to 1400 K in 9 ps and then to 100 K, and relaxed it. r²SCAN at 500 eV (PAW, Γ point, dipole correction) then relaxed it for up to 12 steps, towards 0.12 eV/Å. Atoms tagged 0 stayed where the potentials put them, and those tagged 2 moved as one body. The undoped stacks' and crystalline oxides' values were calculated beforehand in the DFT code, with the same PAW files. A threshold shift is the vacuum step of a blank, which is the same stack with a layer of HfO₂, less this stack's.", "check_against_measurements": "This method missed its check: for six elements, differences between mean shifts were 0.32 V off, where 0.25 was allowed and predicting no change gives 0.44. That supports a large change's direction, and not its size. The other quantities are unchecked. No measured shift was compared for Ca.", "limits": "There is no silicon channel, gate metal or fixed charge, and the layer was put at the interface by hand. The potentials have no explicit long-range electrostatics. PET-MAD's energies favour large dipoles more than r²SCAN's do, so it probably exaggerates differences between layers. The slab's free faces can set its gap. The melt's height is fixed by an assumed volume for each oxide, which the added thickness mostly repeats.", "note": "This is one small glass. Its step scatters from glass to glass by 0.6 to 1.2 V, depending on the layer, so only the mean of many is a prediction. A state's shares are as the DFT code divides it among the atoms, and another division would give other shares.", "zero_of_the_shifts": "The blank only adds HfO₂ to HfO₂, which should shift nothing, yet its vacuum step lies 0.26 ± 0.05 V from that of the stack with no layer, for an unknown cause. So the zero of these shifts is unsure by about that much, and those from the blank were mostly more negative than the measured ones.", "threshold_shift_of_all_cells_V": {"mean": -0.756, "standard_error": 0.079, "cells": 127, "mean_from_the_stack_with_no_layer": -0.495}, "r2SCAN": {"vacuum_step_hafnia_less_silica_eV": -3.742, "slab_gap_eV": 1.431, "highest_filled_state_shares": {"O": 0.95, "Si": 0.03, "Hf": 0.0, "Mg": 0.0, "Ca": 0.02}, "lowest_empty_state_shares": {"O": 0.38, "Si": 0.0, "Hf": 0.62, "Mg": 0.0, "Ca": 0.0}, "threshold_shift_V": 2.183, "largest_force_left_eV_per_angstrom": 0.084, "dopants": {"Ca": {"effective_coordination_number": 4.62, "oxygen_bond_angstrom": 2.348, "share_of_its_oxygens_on_Si": 0.68, "share_of_its_oxygens_on_Hf": 0.52}, "Mg": {"effective_coordination_number": 3.85, "oxygen_bond_angstrom": 1.942, "share_of_its_oxygens_on_Si": 1.0, "share_of_its_oxygens_on_Hf": 0.0}}, "Si_O_Si_bridges": 38, "oxygens_on_one_Si": 20, "O_O_bonds": 0}, "structure_from_the_learned_potentials": {"cell_angstrom": [10.5, 10.5, 29.0], "elements": "O O Si O O O O Si Si O O Si O O O Si O O Si Si Si O O Si O O O Si O O Si Si O O O O O Si Si O O O Si Si O O Si O O Si O O O O O O O O O Si O Si Si O O O O Si Si O O Si O Hf O Hf O Hf Hf O O Hf Hf O O O O Hf O O O O O O O Hf O Hf O Hf O Hf O O Hf O O Hf O O O Hf O Hf O O O O O Hf O O O Hf O O O O Hf Hf O Hf Hf Hf O O O Hf O O O O O Hf O Mg Ca O Ca O Ca O O O Ca Ca O Ca O Mg", "tags": "0111010001010011100100100000110011000100101011101110101000011010111101111122111211212222112221121111121221112222222211111211121212211212222112221111111111111111", "positions_angstrom": [[2.293, 9.936, 7.406], [7.646, 0.574, 10.477], [5.102, 1.102, 13.919], [6.784, 3.967, 12.987], [10.026, 10.475, 7.611], [10.023, 6.782, 12.603], [7.614, 9.796, 6.302], [3.198, 8.731, 6.811], [0.568, 2.601, 8.879], [6.649, 0.517, 16.233], [9.346, 1.275, 5.514], [0.792, 9.156, 15.792], [1.461, 1.271, 8.886], [9.196, 4.045, 5.645], [9.614, 4.099, 14.485], [3.684, 1.316, 11.263], [8.82, 10.344, 14.476], [6.15, 9.936, 8.458], [1.002, 10.329, 8.305], [9.584, 3.751, 16.074], [3.392, 6.002, 7.687], [3.493, 7.612, 7.964], [8.579, 5.3, 11.042], [0.441, 7.893, 6.011], [5.853, 1.203, 6.496], [0.282, 7.858, 7.652], [1.754, 5.787, 7.754], [6.083, 5.442, 6.953], [8.241, 7.851, 10.997], [3.582, 2.723, 10.478], [0.398, 6.431, 8.463], [9.341, 2.633, 6.434], [4.418, 7.556, 15.395], [3.028, 5.331, 10.985], [2.081, 8.043, 5.739], [0.166, 2.857, 7.337], [4.703, 9.292, 6.33], [2.98, 4.162, 9.94], [6.062, 10.117, 6.841], [10.09, 9.16, 5.43], [5.951, 5.343, 15.039], [6.029, 2.026, 8.957], [5.628, 6.884, 14.472], [9.2, 10.286, 6.206], [0.99, 9.423, 9.674], [1.418, 3.793, 9.534], [1.032, 9.973, 11.195], [9.614, 5.577, 7.867], [10.063, 0.167, 11.436], [5.546, 4.1, 13.979], [9.716, 2.22, 9.692], [6.267, 6.156, 8.396], [5.582, 2.556, 14.74], [4.55, 5.86, 6.486], [4.025, 4.385, 13.578], [10.116, 6.56, 5.499], [7.469, 5.895, 6.18], [5.995, 3.833, 6.957], [8.076, 2.392, 7.414], [6.208, 0.578, 9.654], [4.014, 1.594, 12.835], [9.087, 5.544, 6.291], [9.062, 1.375, 10.895], [3.85, 4.76, 8.657], [1.22, 8.767, 12.288], [0.28, 8.034, 14.716], [5.335, 6.869, 12.886], [0.837, 7.495, 13.235], [6.465, 2.39, 7.439], [8.875, 2.373, 12.109], [0.147, 6.676, 10.032], [9.359, 6.699, 11.072], [4.376, 10.33, 17.552], [8.612, 0.207, 16.336], [4.637, 0.505, 21.561], [8.129, 1.767, 23.14], [4.204, 2.556, 18.403], [0.84, 0.416, 19.489], [1.19, 5.886, 19.403], [6.375, 2.918, 23.569], [5.005, 7.718, 17.806], [5.668, 9.181, 16.328], [9.875, 4.353, 22.037], [9.94, 4.807, 19.884], [4.636, 5.755, 21.555], [9.882, 0.476, 23.514], [1.126, 0.51, 21.556], [4.631, 7.014, 23.137], [8.745, 2.32, 16.234], [10.183, 1.923, 19.9], [9.885, 8.168, 23.567], [8.132, 8.483, 21.753], [4.634, 8.482, 21.748], [6.383, 8.786, 19.966], [1.135, 6.537, 17.582], [4.63, 1.767, 23.14], [8.864, 7.124, 18.624], [4.381, 0.809, 19.292], [8.763, 4.946, 16.925], [8.248, 5.235, 18.92], [10.089, 9.234, 16.869], [1.127, 1.768, 23.138], [6.379, 0.453, 13.255], [1.126, 3.234, 21.747], [1.128, 7.018, 23.133], [4.407, 0.023, 14.956], [3.09, 6.896, 19.283], [2.464, 3.376, 17.606], [6.386, 0.477, 23.511], [4.629, 3.229, 21.745], [2.879, 5.725, 23.499], [9.882, 9.605, 22.04], [8.125, 5.76, 21.556], [2.878, 4.348, 22.034], [8.127, 3.234, 21.749], [1.121, 5.758, 21.554], [7.537, 3.341, 18.795], [2.784, 10.133, 19.976], [8.651, 0.366, 18.451], [2.836, 0.536, 16.209], [3.183, 5.044, 16.682], [2.879, 8.165, 23.565], [2.266, 4.277, 19.48], [8.186, 1.772, 19.747], [2.23, 8.804, 16.511], [6.38, 5.725, 23.513], [10.028, 9.425, 19.968], [6.379, 8.167, 23.57], [3.118, 7.0, 17.105], [6.385, 9.6, 22.042], [8.137, 0.51, 21.558], [5.085, 7.182, 19.724], [8.215, 8.912, 19.072], [6.378, 4.352, 22.039], [1.873, 1.23, 17.962], [9.877, 2.919, 23.567], [2.879, 0.476, 23.507], [8.131, 7.015, 23.141], [2.878, 2.917, 23.565], [6.298, 1.04, 19.55], [2.944, 2.436, 15.824], [1.132, 8.485, 21.743], [9.876, 5.726, 23.509], [2.882, 9.601, 22.04], [0.61, 3.666, 16.67], [8.702, 4.251, 12.616], [7.901, 1.94, 13.976], [4.909, 0.418, 10.63], [6.151, 2.58, 17.079], [6.839, 7.938, 14.848], [6.529, 6.222, 10.476], [6.35, 5.712, 19.521], [2.294, 0.477, 11.36], [1.987, 6.451, 13.588], [7.785, 9.259, 12.767], [2.04, 4.294, 14.629], [1.159, 0.117, 15.211], [8.929, 7.209, 16.198], [7.519, 8.874, 17.176], [3.596, 6.018, 12.59]]}, "structure_after_r2SCAN": {"cell_angstrom": [10.5, 10.5, 29.0], "elements": "O O Si O O O O Si Si O O Si O O O Si O O Si Si Si O O Si O O O Si O O Si Si O O O O O Si Si O O O Si Si O O Si O O Si O O O O O O O O O Si O Si Si O O O O Si Si O O Si O Hf O Hf O Hf Hf O O Hf Hf O O O O Hf O O O O O O O Hf O Hf O Hf O Hf O O Hf O O Hf O O O Hf O Hf O O O O O Hf O O O Hf O O O O Hf Hf O Hf Hf Hf O O O Hf O O O O O Hf O Mg Ca O Ca O Ca O O O Ca Ca O Ca O Mg", "tags": "0111010001010011100100100000110011000100101011101110101000011010111101111122111211212222112221121111121221112222222211111211121212211212222112221111111111111111", "positions_angstrom": [[2.293, 9.936, 7.406], [7.638, 0.576, 10.496], [5.095, 1.176, 13.874], [6.831, 4.024, 12.983], [10.026, 10.475, 7.611], [10.053, 6.703, 12.583], [7.614, 9.796, 6.302], [3.198, 8.731, 6.811], [0.568, 2.601, 8.879], [6.653, 0.613, 16.212], [9.346, 1.275, 5.514], [0.771, 9.188, 15.712], [1.461, 1.271, 8.886], [9.196, 4.045, 5.645], [9.682, 4.169, 14.431], [3.672, 1.316, 11.233], [8.802, 10.393, 14.437], [6.15, 9.936, 8.458], [1.002, 10.329, 8.305], [9.61, 3.821, 16.011], [3.392, 6.002, 7.687], [3.493, 7.612, 7.964], [8.574, 5.316, 10.979], [0.441, 7.893, 6.011], [5.853, 1.203, 6.496], [0.282, 7.858, 7.652], [1.754, 5.787, 7.754], [6.083, 5.442, 6.953], [8.289, 7.874, 11.01], [3.565, 2.713, 10.446], [0.398, 6.431, 8.463], [9.341, 2.633, 6.434], [4.412, 7.619, 15.319], [2.984, 5.314, 10.988], [2.081, 8.043, 5.739], [0.166, 2.857, 7.337], [4.703, 9.292, 6.33], [2.97, 4.159, 9.923], [6.062, 10.117, 6.841], [10.09, 9.16, 5.43], [5.968, 5.414, 15.007], [6.029, 2.026, 8.957], [5.634, 6.943, 14.418], [9.2, 10.286, 6.206], [0.987, 9.42, 9.671], [1.403, 3.795, 9.545], [1.024, 9.972, 11.182], [9.614, 5.577, 7.867], [10.054, 0.166, 11.438], [5.569, 4.171, 13.939], [9.71, 2.22, 9.683], [6.267, 6.156, 8.396], [5.575, 2.622, 14.693], [4.55, 5.86, 6.486], [4.057, 4.462, 13.534], [10.116, 6.56, 5.499], [7.469, 5.895, 6.18], [5.995, 3.833, 6.957], [8.076, 2.392, 7.414], [6.201, 0.581, 9.646], [3.998, 1.652, 12.803], [9.087, 5.544, 6.291], [9.066, 1.384, 10.883], [3.85, 4.76, 8.657], [1.2, 8.752, 12.265], [0.242, 8.05, 14.664], [5.355, 6.922, 12.835], [0.83, 7.481, 13.206], [6.465, 2.39, 7.439], [8.904, 2.391, 12.099], [0.172, 6.682, 10.033], [9.379, 6.697, 11.048], [4.345, 10.336, 17.486], [8.624, 0.29, 16.28], [4.653, 0.577, 21.489], [8.145, 1.838, 23.068], [4.21, 2.564, 18.346], [0.803, 0.492, 19.401], [1.225, 5.953, 19.327], [6.391, 2.99, 23.496], [5.045, 7.75, 17.718], [5.683, 9.258, 16.243], [9.891, 4.424, 21.965], [9.952, 4.882, 19.821], [4.652, 5.826, 21.483], [9.898, 0.548, 23.442], [1.141, 0.582, 21.484], [4.647, 7.086, 23.065], [8.769, 2.394, 16.17], [10.183, 1.994, 19.92], [9.9, 8.239, 23.495], [8.148, 8.554, 21.681], [4.649, 8.553, 21.676], [6.407, 8.817, 19.898], [1.156, 6.576, 17.512], [4.645, 1.839, 23.068], [8.839, 7.188, 18.538], [4.408, 0.818, 19.206], [8.775, 5.009, 16.854], [8.272, 5.293, 18.838], [10.083, 9.287, 16.803], [1.142, 1.839, 23.066], [6.378, 0.524, 13.229], [1.142, 3.306, 21.675], [1.144, 7.09, 23.061], [4.412, 0.086, 14.913], [3.111, 6.952, 19.211], [2.475, 3.432, 17.524], [6.401, 0.548, 23.439], [4.644, 3.3, 21.673], [2.894, 5.797, 23.427], [9.897, 9.676, 21.968], [8.14, 5.832, 21.484], [2.893, 4.42, 21.962], [8.142, 3.305, 21.677], [1.136, 5.83, 21.481], [7.554, 3.396, 18.722], [2.774, 10.206, 19.907], [8.783, 0.445, 18.403], [2.813, 0.569, 16.138], [3.207, 5.088, 16.621], [2.895, 8.236, 23.493], [2.287, 4.328, 19.414], [8.201, 1.835, 19.675], [2.21, 8.83, 16.421], [6.395, 5.797, 23.441], [10.051, 9.453, 19.914], [6.395, 8.238, 23.498], [3.138, 7.047, 17.013], [6.4, 9.672, 21.97], [8.153, 0.581, 21.486], [5.108, 7.225, 19.619], [8.236, 8.979, 18.989], [6.393, 4.423, 21.967], [1.839, 1.292, 17.879], [9.892, 2.99, 23.495], [2.895, 0.547, 23.435], [8.146, 7.086, 23.069], [2.894, 2.988, 23.493], [6.34, 1.026, 19.468], [2.956, 2.472, 15.765], [1.147, 8.556, 21.671], [9.891, 5.798, 23.437], [2.898, 9.672, 21.968], [0.619, 3.726, 16.64], [8.744, 4.291, 12.56], [7.885, 2.014, 13.936], [4.904, 0.408, 10.628], [6.139, 2.678, 17.002], [6.84, 7.993, 14.82], [6.551, 6.271, 10.447], [6.364, 5.739, 19.464], [2.291, 0.466, 11.375], [2.017, 6.489, 13.594], [7.827, 9.388, 12.629], [2.037, 4.284, 14.496], [1.144, 0.149, 15.131], [8.861, 7.282, 16.084], [7.523, 8.986, 17.125], [3.602, 6.091, 12.526]]}, "run_times": ["melt and quench of 2 cells with the learned potential PET-MAD, 64 runs (160 atoms): 1,933 to 5,438 s each on 4 vCPUs (AMD EPYC, Intel Xeon).", "r²SCAN relaxation, 127 runs (160 atoms): 93 to 488 s each on 16 vCPUs (AMD EPYC, Intel Xeon).", "HSE06 single point, 4 runs (160 atoms): 426 to 916 s each on 16 vCPUs (AMD EPYC, Intel Xeon)."]}